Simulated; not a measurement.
{"property": "how strain changes a hop's barrier", "host": "fcc Cu", "formula": "Cu", "defect": "a vacancy of Cu", "symbol": "v_Cu", "method": "Plane-wave PAW DFT, in a supercell of 108 sites with 4×4×4 k-points, Methfessel–Paxton smearing of 0.2 eV and the defect's own symmetry, at 0 K and without vibrations, dispersion or spin–orbit coupling. The hop is a nearest neighbour's into the vacancy, and no other path was searched. PBEsol relaxed the atoms to 0.005 eV/Å without strain, and to 0.01 at each strain of the series. The saddle, to twice those forces, came from a minimum-mode search on 2×2×2 k-points that tested its curvature and order once but not its ends, and was mostly followed by relaxations across that mode and our own Newton steps along it. r²SCAN and RPBE each moved the atoms again, without strain. Each method has its own lattice and elastic constants, and its cutoff's middle is 390 eV in PBEsol, 450 eV in r²SCAN and 390 eV in RPBE. Each relaxed cell was searched for lower electronic states of that symmetry. A strained one starts from the unstrained structure and magnetic order, so another form may come lower under strain. Dipoles come from the stress less the perfect supercell's, averaged over the defect's own symmetry.", "known_error": "This kind missed its check against measurements. The main methods missed five measured migration volumes, all small and four of them in metals, by 93% of their mean size on average, and one in its sign. PBEsol came within 15% on average of ten activation volumes of diffusion in Cu, Ag, Au and Al, but those are mostly the vacancy's formation. Five interstitials' anisotropies at rest in bcc metals came within 4% on average, though four were measured only as one range. No compound or saddle's anisotropy was checked. The k-mesh suits the barrier and the migration volume, in which its error mostly cancels, but is coarse for each state's own relaxation volume and dipole. ", "definitions": "Strain and stress are positive in tension. The conventional cell's a lies along x and its b in the plane of x and y, and tensors are listed as xx, yy, zz, yz, xz and xy. The elastic dipole is minus the formation energy's slope in the strain, with the atoms' chemical potentials fixed. The relaxation volume is that energy's slope in the pressure, where 1 Å³ is 6.24 meV/GPa. It's the crystal's change of volume at a fixed number of sites. An atom's listed neighbours are only its nearest, and may leave out bonds that are over about a tenth longer. So these volumes and the series leave out the new site that a vacancy's atom may take elsewhere, which its formation volume and enthalpy would include. The barrier is the saddle's energy over the lowest form's, which needn't lie beside it, and leaves out the defect's formation. The migration dipole is the saddle's less the mean over the lowest form's orientations, and a positive migration volume means that pressure raises the barrier. Under biaxial strain the crystal is a film on the named plane with a free face, and under uniaxial stress a bar along the named direction with free sides, both by linear elasticity. Slopes are for the printed orientation under each equivalent plane or direction. The series takes at each sign the one that lowers the energy most, as if the defect could turn, and does so for the form and the saddle separately, so it gives the easiest copy of this hop, which needn't be enough for long-range travel. The barrier's slopes hold only while a strain splits the lowest form's orientations by less than kT.", "notes": [], "host_crystal": {"space_group": "Fm-3m", "a_b_c_Å": {"PBEsol": [3.563, 3.563, 3.563], "r²SCAN": [3.576, 3.576, 3.576], "RPBE": [3.673, 3.673, 3.673]}, "volume_per_atom_Å3": {"PBEsol": 11.31, "r²SCAN": 11.43, "RPBE": 12.39}, "bulk_modulus_GPa": {"PBEsol": 168, "r²SCAN": 163, "RPBE": 124}, "elastic_constants_in_PBEsol_GPa": {"C11": 210, "C12": 148, "C44": 93}}, "lowest_form": {"structure_in_PBEsol": {"point_group_within_0.04_Å": "m-3m", "in_words": "A site of Cu, which in the perfect crystal has 12 neighbours at a mean 2.52 Å, is empty, with 12 Cu at 2.49 Å from its middle.", "nearest_atoms_Å": ["Cu 1.76 1.76 0.00", "Cu 1.76 0.00 1.76", "Cu 1.76 0.00 -1.76", "Cu -1.76 1.76 0.00", "Cu -1.76 -1.76 0.00", "Cu 0.00 -1.76 -1.76", "Cu -1.76 0.00 1.76", "Cu 0.00 1.76 1.76", "Cu 0.00 -1.76 1.76", "Cu 1.76 -1.76 0.00", "Cu -1.76 0.00 -1.76", "Cu 0.00 1.76 -1.76"]}, "elastic_dipole_eV": {"PBEsol": [-4.1, -4.1, -4.1, 0.0, 0.0, 0.0], "r²SCAN": [-3.9, -3.9, -3.9, 0.0, 0.0, 0.0], "RPBE": [-3.0, -3.0, -3.0, 0.0, 0.0, 0.0]}, "relaxation_volume_Å3": {"PBEsol": -3.9, "r²SCAN": -3.9, "RPBE": -3.9}}, "saddle": {"structure_in_PBEsol": {"point_group_within_0.04_Å": "mmm", "in_words": "One Cu lies between the sites, with 4 Cu at 2.33 Å. A site of Cu, which in the perfect crystal has 12 neighbours at a mean 2.52 Å, is empty, with 7 Cu at 2.41 to 2.49 Å and 4 Cu at 2.65 Å from its middle. A second has the same distances.", "nearest_atoms_Å": ["Cu 0.00 0.00 0.00", "Cu 0.92 -0.92 1.93", "Cu -0.92 0.92 1.93", "Cu 0.92 -0.92 -1.93", "Cu -0.92 0.92 -1.93", "Cu -2.57 0.84 0.00", "Cu -0.84 2.57 0.00", "Cu 2.57 -0.84 0.00", "Cu 0.84 -2.57 0.00", "Cu 2.63 2.63 0.00", "Cu -2.63 -2.63 0.00", "Cu -2.63 -0.88 1.77", "Cu 0.88 2.63 1.77", "Cu 2.63 0.88 1.77", "Cu -0.88 -2.63 1.77", "Cu -2.63 -0.88 -1.77", "Cu 0.88 2.63 -1.77", "Cu 2.63 0.88 -1.77", "Cu -0.88 -2.63 -1.77"]}, "Bader_charges_and_volumes_in_PBEsol": "Cu +0.07 e and 13.3 Å³", "elastic_dipole_eV": {"PBEsol": [-4.5, -4.5, 1.6, 0.0, 0.0, -0.3], "r²SCAN": [-4.1, -4.1, 1.7, 0.0, 0.0, -0.2], "RPBE": [-3.3, -3.3, 1.9, 0.0, 0.0, -0.3]}, "relaxation_volume_Å3": {"PBEsol": -2.3, "r²SCAN": -2.1, "RPBE": -2.0}}, "hop": {"largest_moves_between_its_ends": "Cu by (-1.8, -1.8, 0.0) Å", "barrier_eV": {"PBEsol": 0.81, "r²SCAN": 0.8, "RPBE": 0.69}, "migration_dipole_eV": {"PBEsol": [-0.4, -0.4, 5.7, 0.0, 0.0, -0.3], "r²SCAN": [-0.2, -0.2, 5.6, 0.0, 0.0, -0.2], "RPBE": [-0.3, -0.3, 4.9, 0.0, 0.0, -0.3]}, "migration_volume_Å3": {"PBEsol": 1.6, "r²SCAN": 1.7, "RPBE": 1.9}, "slopes_of_the_barrier": {"meV_per_%_of_biaxial_strain": {"(1 1 1), (1 1 -1)": {"PBEsol": -25, "r²SCAN": -25, "RPBE": -22}, "(1 -1 -1), (1 -1 1)": {"PBEsol": -17, "r²SCAN": -20, "RPBE": -16}}, "meV_per_%_of_strain_under_uniaxial_stress": {"[1 0 0], [0 1 0]": {"PBEsol": 26, "r²SCAN": 25, "RPBE": 22}, "[0 0 1]": {"PBEsol": -60, "r²SCAN": -58, "RPBE": -51}}}, "classical_rates_with_an_assumed_prefactor_of_1e13_per_s": {"at_400_°C": {"log10_of_hops_per_s": {"PBEsol": 7.0, "r²SCAN": 7.0, "RPBE": 7.9}, "factor_at_1_GPa_of_pressure": {"PBEsol": 0.84, "r²SCAN": 0.83, "RPBE": 0.82}, "range_of_the_methods_in_decades": 0.9}}}, "agreement_of_the_methods": "Each of the defect's volumes and slopes has 3 methods. Of the 7 that aren't close to zero, they agree on every sign, and their range is a median 15% of the largest size.", "series_in_PBEsol": {"hydrostatic_pressure": {"volume_change_%": [-1.5, 0.0, 1.5], "pressure_GPa": [2.62, 0.0, -2.42], "lowest_form": {"mean_distance_from_an_empty_site_of_Cu_to_its_neighbours_Å": [2.472, 2.488, 2.505]}, "saddle": {"mean_distance_from_an_empty_site_of_Cu_to_its_neighbours_less_any_that_has_left_its_site_Å": [2.516, 2.53, 2.544]}, "barrier_eV": [0.832, 0.807, 0.782]}, "biaxial_strain_on_(1 1 1)_unless_another_is_named": {"strain_%": [-2.0, -1.0, 0.0, 1.0, 2.0], "stress_GPa": [-7.39, -3.45, 0.0, 3.0, 5.59], "volume_change_per_unit_strain": 1.28, "lowest_form": {"mean_distance_from_an_empty_site_of_Cu_to_its_neighbours_Å": [2.462, 2.475, 2.488, 2.502, 2.516]}, "saddle": {"plane": ["(1 -1 -1)", "(1 -1 -1)", null, "(1 1 1)", "(1 1 1)"], "mean_distance_from_an_empty_site_of_Cu_to_its_neighbours_less_any_that_has_left_its_site_Å": [2.508, 2.519, 2.53, 2.544, 2.558]}, "barrier_eV": [0.842, 0.825, 0.807, 0.779, 0.744]}, "uniaxial_stress_along_[1 0 0]_unless_another_is_named": {"strain_%": [-1.0, 0.0, 1.0], "stress_GPa": [-0.84, 0.0, 0.92], "volume_change_per_unit_strain": 0.17, "lowest_form": {"mean_distance_from_an_empty_site_of_Cu_to_its_neighbours_Å": [2.487, 2.488, 2.49]}, "saddle": {"direction": ["[1 0 0]", null, "[0 0 1]"], "mean_distance_from_an_empty_site_of_Cu_to_its_neighbours_less_any_that_has_left_its_site_Å": [2.528, 2.53, 2.531]}, "barrier_eV": [0.779, 0.807, 0.747]}}, "run_times": ["PBEsol relaxation and search for lower states of the perfect supercell, in the DFT code (108 atoms): 77 s on 16 vCPUs (AMD EPYC).", "PBEsol relaxation and search for lower states, in the DFT code (107 atoms): 169 s on 16 vCPUs (AMD EPYC).", "PBEsol relaxations and searches for lower states under strain of the perfect supercell, in the DFT code, 5 runs (108 atoms): 120 to 403 s each on 16 vCPUs (AMD EPYC).", "PBEsol relaxations and searches for lower states under strain, in the DFT code, 3 runs (107 atoms): 184 to 455 s each on 16 vCPUs (AMD EPYC).", "PBEsol saddle search, in the DFT code (107 atoms): 450 s on 16 vCPUs (AMD EPYC).", "PBEsol saddle search and search for lower states, in the DFT code (107 atoms): 183 s on 16 vCPUs (AMD EPYC).", "PBEsol saddle searches and searches for lower states under strain, in the DFT code, 3 runs (107 atoms): 436 to 805 s each on 16 vCPUs (AMD EPYC).", "r²SCAN relaxation and search for lower states of the perfect supercell, in the DFT code (108 atoms): 148 s on 16 vCPUs (AMD EPYC).", "r²SCAN relaxation and search for lower states, in the DFT code (107 atoms): 154 s on 16 vCPUs (AMD EPYC).", "r²SCAN saddle search and search for lower states, in the DFT code (107 atoms): 291 s on 16 vCPUs (AMD EPYC).", "RPBE relaxation and search for lower states of the perfect supercell, in the DFT code (108 atoms): 75 s on 16 vCPUs (AMD EPYC).", "RPBE relaxation and search for lower states, in the DFT code (107 atoms): 131 s on 16 vCPUs (AMD EPYC).", "RPBE saddle search and search for lower states, in the DFT code (107 atoms): 205 s on 16 vCPUs (AMD EPYC)."]}